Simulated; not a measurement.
{"formula": "Ag5GaAl", "space_group": "Cmcm", "property": "relaxed structure and formation energy", "method": {"name": "r²SCAN", "program": "dft", "known_error": "On alloys and other crystals with few anions or none in our tests, it missed measured formation enthalpies by 0.05 eV per atom and volumes by 1.5% on average. Its competing phases and elements may have used any of our builds. Put on one zero, their energies agreed within 0.13 meV per atom in nine of ten, but about one magnetic run in fifty ended in another state."}, "notes": ["A learned potential took the relaxation's first steps, and DFT finished it. No distortion of lower symmetry was looked for, except any that an order of spins or orbitals brings, so the crystal may be unstable against one.", "The hull is built from a list of measured and predicted phases of these elements, in the same method. Most of those were relaxed by a learned potential and then loosely by DFT, which in a few left the potential's cell as it was.", "In our tests the cohesive energies of 22 transition metals missed by 0.4 eV per atom on average, and a compound carries its elements' errors in proportion.", "The states at the Fermi level are averaged over about 0.1 eV.", "A label such as Ag1 counts that element's sites, in the structure's order.", "The formation energy is relative to fcc Ag, α-Ga and fcc Al.", "Our list of phases has no other structure of this formula, so none was compared."], "structure": {"cell": {"a": 7.487, "b": 5.937, "c": 10.909}, "sites": [["Ag", "4c", 0, 0.053, 0.25], ["Ag", "16h", 0.1995, 0.3601, 0.1098], ["Ga", "4c", 0, 0.6313, 0.25], ["Al", "4a", 0, 0, 0]], "relaxed_in": "r²SCAN", "before_relaxation": {"source": "a calculated one from the Alexandria database", "space_group": "Cmcm", "cell": {"a": 7.539, "b": 6.121, "c": 10.832}, "sites": [["Ag", "4c", 0, 0.0552, 0.25], ["Ag", "16h", 0.1982, 0.363, 0.1098], ["Ga", "4c", 0, 0.6401, 0.25], ["Al", "4a", 0, 0, 0]]}}, "values": {"formation_energy_eV_per_atom": 0.01, "energy_above_hull_meV_per_atom": 57, "cohesive_energy_eV_per_atom": 2.96, "band_gap_eV": 0.0, "states_at_fermi_level_per_eV_per_atom": 0.24, "unenhanced_sommerfeld_coefficient_mJ_per_K2_per_mol_of_atoms": 0.56, "density_g_per_cm3": 8.71, "volume_Å3_per_atom": 17.32, "magnetic_order": "none", "dimensions_of_bonding": 3, "is_polar": false, "nearest_neighbours_Å": {"Ag–Ga": 2.5, "Ag–Al": 2.68}, "neighbours": {"Ag1": "1 Ga at 2.50 Å, 2 Al at 2.75 Å and 8 Ag (4 at 2.81 and 4 at 2.95 Å)", "Ag2": "2 Ga at 2.68 and 3.04 Å, 2 Al at 2.68 and 2.87 Å and 8 Ag at 2.81 to 3.06 Å", "Ga": "9 Ag (1 at 2.50, 4 at 2.68 and 4 at 3.04 Å)", "Al": "10 Ag (4 at 2.68, 2 at 2.75 and 4 at 2.87 Å)"}, "shortest_distances_of_other_pairs_Å": {"Ga–Al": 3.5}, "lowest_mixture_of_other_formulas": [{"formula": "Ag4Al", "space_group": "P2_13", "share_of_atoms": 0.714, "formation_energy_eV_per_atom": -0.062, "structure_is_by_analogy": true}, {"formula": "Ag3Ga", "space_group": "R3", "share_of_atoms": 0.191, "formation_energy_eV_per_atom": -0.014, "structure_is_by_analogy": true}, {"formula": "Ga", "share_of_atoms": 0.095}], "energy_above_that_mixture_meV_per_atom": 57}, "notes_on_the_results": {"notes": ["No lower state came from starting with parallel spins."]}, "run_times": {"relaxation_and_ground_state": ["The learned potential PET-MAD, first guess at the structure, which DFT may not use (14 atoms): 22 s on 4 vCPUs (AMD EPYC).", "r²SCAN single point, 2 runs (14 atoms): 14 s (144 k-points, light settings) and 32 s (48 k-points, spin-polarised) on 4 vCPUs (Intel Xeon).", "r²SCAN single point, 3 runs (14 atoms): from 10 s (432 k-points) to 16 s (144 k-points, spin-polarised, light settings) on 16 vCPUs, summing to 36 s.", "r²SCAN relaxation, 2 runs (14 atoms): 15 s (180 k-points, 6 steps) and 24 s (432 k-points, 4 steps) on 16 vCPUs (Intel Xeon).", "r²SCAN single point with band energies (14 atoms, 192 k-points, bands at 182 k-points): 19 s on 16 vCPUs (Intel Xeon).", "Together these used 30 vCPU-minutes."]}}